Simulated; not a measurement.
{"material": "Si/Ge₀.₉₃₇₅Sn₀.₀₆₂₅ on Si₀.₅Ge₀.₅(110)", "family": "junctions of silicon, germanium and tin", "design": {"substrate": "Si0.5Ge0.5", "face": "110", "first": "Si", "second": "Ge0.9375Sn0.0625"}, "junction": "Si/Ge₀.₉₃₇₅Sn₀.₀₆₂₅ on Si₀.₅Ge₀.₅(110)", "substrate": "Si0.5Ge0.5", "face": "110", "method": "VASP. Each layer is strained to the substrate's lattice and relaxed in r²SCAN+rVV10. Its band edges are HSE06's, plus the shift that spin–orbit coupling gives the valence edge in r²SCAN. A superlattice of the two, relaxed in r²SCAN, lines them up. An alloy's conduction edge is the centre of its lowest unfolded valley. Its valence edge comes from the centre of its cell's three top levels, split again by the standard three-band formula, with its parents' calculated splitting under this strain and the cell's own strength of spin–orbit coupling.", "check_against_measurements": {"summary": "Against 19 measured junctions on (001), the barrier for holes missed by 0.10 eV on average, which passed narrowly. Most were measured by only one laboratory each, 17 have pure silicon as one side, and only three differ in tin, by up to 10%. The four barriers for electrons all join silicon to alloys with at most 35% germanium, so those in germanium-rich or tin alloys are unchecked, as are junctions of germanium with its tin alloys, the (110) face and the gaps.", "properties": {"barrier for holes": {"bar": "met", "least_change_taken_as_resolved": "0.2 eV"}, "barrier for electrons": {"bar": "missed, with only four measured junctions against the six needed, though those were 0.05 eV off on average", "least_change_taken_as_resolved": "0.2 eV"}}}, "limits": "The atoms are at rest and the interfaces abrupt. Each layer is taken as coherent and uniform, whether or not it could be grown so. This method's gaps are mostly too small, by up to about 0.3 eV in cubic III–V compounds, 0.5 in cubic II–VI ones and 0.9 in ZnO, so it can close a narrow gap that is really open. Against the centre of the top levels in cells of 256 atoms, in r²SCAN without spin–orbit coupling, an alloy's valence edge was mostly within 0.04 eV, but up to 0.12 too low in alloys of very unlike anions, whose highest, partly localised level lay up to 0.18 above it. The small cell also mixes the valleys, so the conduction edge can lie 0.3 eV above the cell's lowest level, and is then uncertain by about 0.1.", "definition": "A barrier is the step in energy that a carrier meets in passing from the first layer into the second, as the mean of the superlattice's two interfaces. For electrons it is the second layer's conduction edge less the first's, and for holes the first layer's valence edge less the second's.", "barriers_eV": {"HSE06": {"electrons": 0.241, "holes": -0.865}, "HSE06 with spin–orbit coupling": {"electrons": 0.241, "holes": -0.953}}, "alignment_as_calculated": "of type II, with electrons in the first layer and holes in the second, whose edges lie 0.02 eV apart (within the method's error of touching)", "first_layer": {"material": "Si", "cell": "four atoms", "unstrained_a_by_Vegards_law_A": 5.432, "mean_strain_in_plane_percent": 2.01, "strain_along_growth_axis_percent": -0.91, "mean_tensile_stress_in_plane_GPa": 4.3, "mean_bond_lengths_A": {"Si–Si": 2.377}, "band_gap_eV": {"HSE06": 0.977, "HSE06 with spin–orbit coupling": 0.975}, "HSE06_valleys_above_conduction_edge_eV": {"Δ": [-0.0, -0.0, 0.07], "X": [0.16, 0.16, 0.06], "L": [0.81, 0.81, 1.1, 1.1], "Γ": [1.96]}, "r2SCAN_splitting_of_top_two_valence_bands_eV": 0.242, "structure_before_relaxing": {"cell_A": [[3.918, 0.0, 0.0], [0.0, 5.541, 0.0], [0.0, 0.0, 3.795]], "symbols": ["Si", "Si", "Si", "Si"], "positions_A": [[0.0, 0.0, 0.949], [0.0, 1.385, 2.847], [1.959, 2.77, 2.847], [1.959, 4.156, 0.949]]}, "structure_after_relaxing": {"cell_A": [[3.918, 0.0, 0.0], [0.0, 5.541, 0.0], [0.0, 0.0, 3.806]], "symbols": ["Si", "Si", "Si", "Si"], "positions_A": [[-0.0, -0.009, 0.951], [0.0, 1.394, 2.854], [1.959, 2.761, 2.854], [1.959, 4.165, 0.951]]}}, "second_layer": {"material": "Ge0.9375Sn0.0625", "cell": "one special quasirandom structure of 32 atoms", "unstrained_a_by_Vegards_law_A": 5.705, "mean_strain_in_plane_percent": -2.87, "strain_along_growth_axis_percent": 1.64, "mean_tensile_stress_in_plane_GPa": -5.3, "mean_bond_lengths_A": {"Ge–Ge": 2.423, "Ge–Sn": 2.547}, "band_gap_eV": {"HSE06": 0.353, "HSE06 with spin–orbit coupling": 0.263}, "HSE06_valleys_above_conduction_edge_eV": {"L": [0.59, 0.59, 0.02, 0.0], "X": [0.62, 0.66, 0.11], "Δ": [0.5, 0.5, 0.12], "Γ": [0.4]}, "splitting_of_top_two_valence_bands_from_its_parents_under_this_strain_eV": 0.156, "small_cells_own_highest_level_above_the_valence_edge_eV": 0.006, "structure_before_relaxing": {"cell_A": [[7.836, 0.0, 0.0], [0.0, 11.082, 0.0], [0.0, 0.0, 8.211]], "symbols": ["Ge", "Ge", "Ge", "Ge", "Ge", "Ge", "Ge", "Ge", "Ge", "Ge", "Ge", "Ge", "Ge", "Sn", "Ge", "Ge", "Ge", "Ge", "Ge", "Ge", "Ge", "Ge", "Ge", "Ge", "Ge", "Ge", "Ge", "Ge", "Ge", "Ge", "Ge", "Sn"], "positions_A": [[0.0, 0.0, 1.026], [0.0, 1.385, 3.079], [1.959, 2.77, 3.079], [1.959, 4.156, 1.026], [0.0, 0.0, 5.132], [0.0, 1.385, 7.184], [1.959, 2.77, 7.184], [1.959, 4.156, 5.132], [0.0, 5.541, 1.026], [0.0, 6.926, 3.079], [1.959, 8.312, 3.079], [1.959, 9.697, 1.026], [0.0, 5.541, 5.132], [0.0, 6.926, 7.184], [1.959, 8.312, 7.184], [1.959, 9.697, 5.132], [3.918, 0.0, 1.026], [3.918, 1.385, 3.079], [5.877, 2.77, 3.079], [5.877, 4.156, 1.026], [3.918, 0.0, 5.132], [3.918, 1.385, 7.184], [5.877, 2.77, 7.184], [5.877, 4.156, 5.132], [3.918, 5.541, 1.026], [3.918, 6.926, 3.079], [5.877, 8.312, 3.079], [5.877, 9.697, 1.026], [3.918, 5.541, 5.132], [3.918, 6.926, 7.184], [5.877, 8.312, 7.184], [5.877, 9.697, 5.132]]}, "structure_after_relaxing": {"cell_A": [[7.836, 0.0, 0.0], [0.0, 11.082, 0.0], [0.0, 0.0, 8.201]], "symbols": ["Ge", "Ge", "Ge", "Ge", "Ge", "Ge", "Ge", "Ge", "Ge", "Ge", "Ge", "Ge", "Ge", "Sn", "Ge", "Ge", "Ge", "Ge", "Ge", "Ge", "Ge", "Ge", "Ge", "Ge", "Ge", "Ge", "Ge", "Ge", "Ge", "Ge", "Ge", "Sn"], "positions_A": [[0.004, 0.019, 1.027], [0.015, 1.392, 3.063], [1.977, 2.787, 3.063], [1.975, 4.106, 1.041], [0.083, 0.093, 5.126], [0.016, 1.39, 7.19], [1.959, 2.811, 7.189], [1.974, 4.12, 5.109], [0.015, 5.458, 1.113], [0.021, 6.885, 3.053], [1.965, 8.332, 3.072], [1.975, 9.702, 1.036], [-0.003, 5.486, 5.029], [0.016, 6.875, 7.187], [2.038, 8.413, 7.17], [1.979, 9.714, 5.107], [3.915, 0.041, 1.043], [3.903, 1.385, 3.064], [5.86, 2.764, 3.074], [5.858, 4.115, 1.041], [3.843, 0.118, 5.116], [3.905, 1.395, 7.192], [5.88, 2.79, 7.174], [5.859, 4.116, 5.107], [3.897, 5.536, 1.024], [3.902, 6.883, 3.057], [5.877, 8.249, 2.983], [5.863, 9.706, 1.048], [3.918, 5.563, 5.125], [3.892, 6.893, 7.193], [5.787, 8.33, 7.28], [5.867, 9.681, 5.114]]}}, "superlattice_before_relaxing": {"cell_A": [[7.836, 0.0, 0.0], [0.0, 11.082, 0.0], [0.0, 0.0, 31.625]], "symbols": ["Si", "Si", "Si", "Si", "Si", "Si", "Si", "Si", "Si", "Si", "Si", "Si", "Si", "Si", "Si", "Si", "Si", "Si", "Si", "Si", "Si", "Si", "Si", "Si", "Si", "Si", "Si", "Si", "Si", "Si", "Si", "Si", "Si", "Si", "Si", "Si", "Si", "Si", "Si", "Si", "Si", "Si", "Si", "Si", "Si", "Si", "Si", "Si", "Si", "Si", "Si", "Si", "Si", "Si", "Si", "Si", "Si", "Si", "Si", "Si", "Si", "Si", "Si", "Si", "Ge", "Ge", "Ge", "Ge", "Ge", "Ge", "Ge", "Ge", "Ge", "Ge", "Ge", "Ge", "Ge", "Sn", "Ge", "Ge", "Ge", "Ge", "Ge", "Ge", "Ge", "Ge", "Ge", "Ge", "Ge", "Ge", "Ge", "Ge", "Ge", "Ge", "Ge", "Sn", "Ge", "Ge", "Ge", "Ge", "Ge", "Ge", "Ge", "Ge", "Ge", "Ge", "Ge", "Ge", "Ge", "Sn", "Ge", "Ge", "Ge", "Ge", "Ge", "Ge", "Ge", "Ge", "Ge", "Ge", "Ge", "Ge", "Ge", "Ge", "Ge", "Ge", "Ge", "Sn"], "positions_A": [[0.0, 11.073, 0.951], [0.0, 1.394, 2.854], [1.959, 2.761, 2.854], [1.959, 4.165, 0.951], [0.0, 11.073, 4.757], [0.0, 1.394, 6.66], [1.959, 2.761, 6.66], [1.959, 4.165, 4.757], [0.0, 11.073, 8.563], [0.0, 1.394, 10.466], [1.959, 2.761, 10.466], [1.959, 4.165, 8.563], [0.0, 11.073, 12.369], [0.0, 1.394, 14.272], [1.959, 2.761, 14.272], [1.959, 4.165, 12.369], [0.0, 5.532, 0.951], [0.0, 6.935, 2.854], [1.959, 8.302, 2.854], [1.959, 9.706, 0.951], [0.0, 5.532, 4.757], [0.0, 6.935, 6.66], [1.959, 8.302, 6.66], [1.959, 9.706, 4.757], [0.0, 5.532, 8.563], [0.0, 6.935, 10.466], [1.959, 8.302, 10.466], [1.959, 9.706, 8.563], [0.0, 5.532, 12.369], [0.0, 6.935, 14.272], [1.959, 8.302, 14.272], [1.959, 9.706, 12.369], [3.918, 11.073, 0.951], [3.918, 1.394, 2.854], [5.877, 2.761, 2.854], [5.877, 4.165, 0.951], [3.918, 11.073, 4.757], [3.918, 1.394, 6.66], [5.877, 2.761, 6.66], [5.877, 4.165, 4.757], [3.918, 11.073, 8.563], [3.918, 1.394, 10.466], [5.877, 2.761, 10.466], [5.877, 4.165, 8.563], [3.918, 11.073, 12.369], [3.918, 1.394, 14.272], [5.877, 2.761, 14.272], [5.877, 4.165, 12.369], [3.918, 5.532, 0.951], [3.918, 6.935, 2.854], [5.877, 8.302, 2.854], [5.877, 9.706, 0.951], [3.918, 5.532, 4.757], [3.918, 6.935, 6.66], [5.877, 8.302, 6.66], [5.877, 9.706, 4.757], [3.918, 5.532, 8.563], [3.918, 6.935, 10.466], [5.877, 8.302, 10.466], [5.877, 9.706, 8.563], [3.918, 5.532, 12.369], [3.918, 6.935, 14.272], [5.877, 8.302, 14.272], [5.877, 9.706, 12.369], [0.004, 0.019, 16.25], [0.015, 1.392, 18.286], [1.977, 2.787, 18.287], [1.975, 4.106, 16.265], [0.083, 0.093, 20.35], [0.016, 1.39, 22.413], [1.959, 2.811, 22.412], [1.974, 4.12, 20.332], [0.015, 5.458, 16.337], [0.021, 6.885, 18.277], [1.965, 8.332, 18.296], [1.975, 9.702, 16.26], [7.833, 5.486, 20.253], [0.016, 6.875, 22.411], [2.038, 8.413, 22.393], [1.979, 9.714, 20.331], [3.915, 0.041, 16.266], [3.903, 1.385, 18.288], [5.86, 2.764, 18.298], [5.858, 4.115, 16.264], [3.843, 0.118, 20.34], [3.905, 1.395, 22.416], [5.88, 2.79, 22.398], [5.859, 4.116, 20.33], [3.897, 5.536, 16.247], [3.902, 6.883, 18.28], [5.877, 8.249, 18.207], [5.863, 9.706, 16.272], [3.918, 5.563, 20.348], [3.892, 6.893, 22.416], [5.787, 8.33, 22.503], [5.867, 9.681, 20.337], [0.004, 0.019, 24.451], [0.015, 1.392, 26.487], [1.977, 2.787, 26.487], [1.975, 4.106, 24.465], [0.083, 0.093, 28.55], [0.016, 1.39, 30.614], [1.959, 2.811, 30.613], [1.974, 4.12, 28.533], [0.015, 5.458, 24.537], [0.021, 6.885, 26.477], [1.965, 8.332, 26.496], [1.975, 9.702, 24.46], [7.833, 5.486, 28.453], [0.016, 6.875, 30.611], [2.038, 8.413, 30.594], [1.979, 9.714, 28.531], [3.915, 0.041, 24.467], [3.903, 1.385, 26.488], [5.86, 2.764, 26.498], [5.858, 4.115, 24.465], [3.843, 0.118, 28.54], [3.905, 1.395, 30.616], [5.88, 2.79, 30.599], [5.859, 4.116, 28.531], [3.897, 5.536, 24.448], [3.902, 6.883, 26.481], [5.877, 8.249, 26.407], [5.863, 9.706, 24.472], [3.918, 5.563, 28.549], [3.892, 6.893, 30.617], [5.787, 8.33, 30.704], [5.867, 9.681, 28.538]]}, "superlattice_after_relaxing": {"cell_A": [[7.836, 0.0, 0.0], [0.0, 11.082, 0.0], [0.0, 0.0, 31.625]], "symbols": ["Si", "Si", "Si", "Si", "Si", "Si", "Si", "Si", "Si", "Si", "Si", "Si", "Si", "Si", "Si", "Si", "Si", "Si", "Si", "Si", "Si", "Si", "Si", "Si", "Si", "Si", "Si", "Si", "Si", "Si", "Si", "Si", "Si", "Si", "Si", "Si", "Si", "Si", "Si", "Si", "Si", "Si", "Si", "Si", "Si", "Si", "Si", "Si", "Si", "Si", "Si", "Si", "Si", "Si", "Si", "Si", "Si", "Si", "Si", "Si", "Si", "Si", "Si", "Si", "Ge", "Ge", "Ge", "Ge", "Ge", "Ge", "Ge", "Ge", "Ge", "Ge", "Ge", "Ge", "Ge", "Sn", "Ge", "Ge", "Ge", "Ge", "Ge", "Ge", "Ge", "Ge", "Ge", "Ge", "Ge", "Ge", "Ge", "Ge", "Ge", "Ge", "Ge", "Sn", "Ge", "Ge", "Ge", "Ge", "Ge", "Ge", "Ge", "Ge", "Ge", "Ge", "Ge", "Ge", "Ge", "Sn", "Ge", "Ge", "Ge", "Ge", "Ge", "Ge", "Ge", "Ge", "Ge", "Ge", "Ge", "Ge", "Ge", "Ge", "Ge", "Ge", "Ge", "Sn"], "positions_A": [[0.001, 11.068, 0.957], [-0.004, 1.388, 2.862], [1.966, 2.73, 2.893], [1.973, 4.149, 1.023], [-0.002, 11.063, 4.767], [0.0, 1.389, 6.669], [1.959, 2.756, 6.673], [1.956, 4.164, 4.773], [-0.0, 11.067, 8.575], [0.001, 1.389, 10.48], [1.96, 2.753, 10.477], [1.96, 4.156, 8.577], [-0.001, 11.061, 12.379], [-0.002, 1.394, 14.271], [1.96, 2.725, 14.252], [1.96, 4.158, 12.377], [0.004, 5.428, 1.102], [-0.003, 6.94, 2.898], [1.959, 8.298, 2.852], [1.975, 9.746, 0.975], [-0.0, 5.535, 4.793], [0.0, 6.928, 6.693], [1.957, 8.294, 6.674], [1.955, 9.694, 4.766], [0.001, 5.52, 8.584], [0.001, 6.927, 10.478], [1.959, 8.294, 10.48], [1.96, 9.7, 8.576], [0.001, 5.517, 12.371], [-0.001, 6.948, 14.24], [1.958, 8.284, 14.265], [1.96, 9.705, 12.38], [3.914, 11.099, 0.989], [3.919, 1.388, 2.898], [5.867, 2.742, 2.875], [5.859, 4.15, 0.985], [3.918, 11.051, 4.782], [3.917, 1.387, 6.674], [5.876, 2.756, 6.67], [5.879, 4.165, 4.768], [3.918, 11.067, 8.578], [3.918, 1.389, 10.48], [5.876, 2.753, 10.481], [5.876, 4.156, 8.577], [3.92, 11.06, 12.376], [3.922, 1.393, 14.264], [5.877, 2.74, 14.272], [5.877, 4.16, 12.383], [3.907, 5.511, 0.985], [3.919, 6.942, 2.863], [5.875, 8.305, 2.886], [5.859, 9.749, 1.022], [3.917, 5.529, 4.765], [3.917, 6.928, 6.673], [5.878, 8.291, 6.685], [5.879, 9.694, 4.789], [3.917, 5.523, 8.575], [3.918, 6.927, 10.479], [5.877, 8.292, 10.471], [5.876, 9.7, 8.577], [3.918, 5.52, 12.382], [3.92, 6.948, 14.263], [5.879, 8.288, 14.235], [5.877, 9.705, 12.36], [0.002, 0.022, 16.245], [0.019, 1.397, 18.276], [1.969, 2.82, 18.238], [1.958, 4.127, 16.188], [0.084, 0.103, 20.338], [0.015, 1.395, 22.403], [1.958, 2.818, 22.395], [1.978, 4.12, 20.309], [0.01, 5.558, 16.181], [0.024, 6.879, 18.217], [1.963, 8.335, 18.293], [1.956, 9.66, 16.236], [7.833, 5.484, 20.204], [0.016, 6.88, 22.37], [2.039, 8.422, 22.38], [1.984, 9.725, 20.319], [3.917, 0.007, 16.224], [3.9, 1.393, 18.233], [5.868, 2.782, 18.271], [5.88, 4.131, 16.231], [3.844, 0.143, 20.305], [3.906, 1.402, 22.396], [5.881, 2.798, 22.389], [5.858, 4.114, 20.316], [3.909, 5.555, 16.217], [3.899, 6.878, 18.268], [5.878, 8.247, 18.166], [5.881, 9.661, 16.192], [3.92, 5.567, 20.338], [3.895, 6.902, 22.403], [5.788, 8.345, 22.476], [5.864, 9.691, 20.297], [0.005, 0.027, 24.442], [0.014, 1.397, 26.481], [1.976, 2.796, 26.484], [1.975, 4.114, 24.454], [0.083, 0.104, 28.548], [0.019, 1.389, 30.621], [1.956, 2.846, 30.637], [1.973, 4.127, 28.535], [0.017, 5.474, 24.515], [0.019, 6.894, 26.466], [1.965, 8.342, 26.489], [1.975, 9.707, 24.45], [7.832, 5.503, 28.453], [0.02, 6.866, 30.639], [2.041, 8.431, 30.603], [1.98, 9.716, 28.528], [3.915, 0.049, 24.451], [3.905, 1.389, 26.481], [5.86, 2.776, 26.49], [5.86, 4.126, 24.455], [3.845, 0.129, 28.542], [3.9, 1.396, 30.63], [5.88, 2.809, 30.606], [5.86, 4.121, 28.528], [3.897, 5.547, 24.438], [3.902, 6.892, 26.474], [5.876, 8.264, 26.406], [5.863, 9.712, 24.458], [3.919, 5.574, 28.545], [3.89, 6.879, 30.632], [5.785, 8.339, 30.745], [5.867, 9.678, 28.558]]}, "run_times": ["r²SCAN+rVV10 relaxation of a strained layer in VASP, 2 runs (4 to 32 atoms): 57 to 2,866 s each on 16 vCPUs (AMD EPYC).", "r²SCAN and HSE06 levels of a strained layer in VASP, 2 runs (4 to 32 atoms): 22 to 5,287 s each on 16 vCPUs (AMD EPYC).", "r²SCAN levels of a strained layer, without and with spin–orbit coupling, in VASP, 2 runs (4 to 32 atoms): 19 to 1,431 s each on 16 vCPUs (AMD EPYC, Intel Xeon).", "r²SCAN relaxation of the superlattice in VASP (128 atoms): 1,264 s on 60 vCPUs (Intel Xeon)."]}